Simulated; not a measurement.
{"series": "A molecule breaks one of a surface atom's bonds (the proton's relay: none; the surface: amorphous Si₂N₂O with 1.7 NH₂, 3.4 OH and 3.4 NH per nm²; the site: 1; the bond: to *O (a back bond); the atom's end groups: F₃; the atom's bonds to the solid: 1; the earlier steps: 2 × HF)", "what_changes": "the etchant", "about": "These values are gathered from the members' own records, and the series may have further members that aren't given here. A pair of members is compared in the methods that have both. The methods disagree on it if two put it in opposite orders, each by more than any stated margin, and it's otherwise too close to tell if one is within that margin. Signs are counted likewise. A percentage is null where the mean size is within the margin. Agreement between methods doesn't show that they're right.", "quantities": [{"quantity": "the barrier from the lowest earlier minimum on the surface to the saddle, in eV", "methods_and_checks": ["Plane-wave PAW DFT on slabs in VASP 6.6.1, with no zero-point terms. A learned potential proposed the structures, r²SCAN+rVV10 converged them, and any other method is a single point on those. Where 17 saddles from the same search were set against experiments, mostly for small molecules on silicon and metals, r²SCAN+rVV10's energy from the gas was off by 0.38 eV on average (70% of their mean size), and too low in 16. Against seven measured activation energies of eliminations from silanes, halodisilanes and germanes in the gas, r²SCAN+rVV10 with zero-point terms was off by 0.18 eV on average (8%), and missed our mark on the changes between like reactions (0.28 eV off, or about 100% of their mean size). On those molecules ωB97M-V (7%) and CCSD(T) (5%) met our marks. The highest step of one atom's removal didn't predict the measured activation energies of eight whole etches of Si and SiO₂, and missed our mark. Three of those, all by halogens or their atoms, had a stage for which no path to a stable product was found, and the other five were off by 0.8 eV on average (about 80%). These checks, and any counts of repeated searches, are from calculations in our DFT code, another code. The quickest 26 of 28 steps that were searched afresh in both codes had the same sort of outcome, though in one a search found only a part of the path. Their r²SCAN+rVV10 barriers and other energies differed by a mean 0.018 eV (under 2%), and by at most 0.05 eV but for two reaction energies (0.13 and 0.28 eV), whose searches probably found different products. The other 2 weren't compared. RPBE has no dispersion term, so can put a state that dispersion binds, as it does a large adsorbed molecule, far too high. The methods' agreement is therefore also counted without it."], "members": [{"member": "HCl", "note": "Its own record lists a doubt. In its adsorbed complex a proton is shared or has passed to a base. The search also met a form of this surface that is 0.3 eV lower in r²SCAN+rVV10, in which the dative NH₂ has passed a proton to a neighbouring NH₂. So the site as described, from which the energies count, is only metastable. The path's start lies 0.61 eV above the adsorbed complex. No path up to it was converged, so a higher saddle may lie there. A proton is held on the way by the surface's own N, so the surface helps this path as a base or a relay would. The proton first goes to an N of the network, and the highest saddle is its shift from there to the O, after the bond has parted. The Si–H contact in that saddle isn't a bond. ", "r²SCAN+rVV10": 2.34, "HSE06-D3(BJ)": 2.33, "rev-vdW-DF2": 2.12, "RPBE": 2.04}, {"member": "HF", "note": "Only a later part of the step has a saddle. The search also met a form of this surface that is 0.3 eV lower in r²SCAN+rVV10, in which the dative NH₂ has passed a proton to a neighbouring NH₂. So the site as described, from which the energies count, is only metastable."}, {"member": "H₂O", "note": "Its own record lists a doubt. The search also met a form of this surface that is 0.3 eV lower in r²SCAN+rVV10, in which the dative NH₂ has passed a proton to a neighbouring NH₂. So the site as described, from which the energies count, is only metastable.", "r²SCAN+rVV10": 1.66, "HSE06-D3(BJ)": 1.76, "rev-vdW-DF2": 1.62, "RPBE": 1.93}], "agreement": {"margin": 0.03, "all methods but RPBE": {"on_each_member's_sign": {"agree": 2, "disagree": 0}, "on_each_pair's_order": {"agree": 1, "disagree": 0}}, "all methods": {"on_each_member's_sign": {"agree": 2, "disagree": 0}, "on_each_pair's_order": {"agree": 1, "disagree": 0}}, "HSE06-D3(BJ) against r²SCAN+rVV10": {"on_each_member's_sign": {"agree": 2, "disagree": 0}, "on_each_pair's_order": {"agree": 1, "disagree": 0}, "mean_difference": 0.045, "mean_absolute_difference_as_percent_of_the_mean_size": 2.7, "mean_absolute_difference_in_changes_between_members_as_percent_of_their_mean_size": 16.2}, "rev-vdW-DF2 against r²SCAN+rVV10": {"on_each_member's_sign": {"agree": 2, "disagree": 0}, "on_each_pair's_order": {"agree": 1, "disagree": 0}, "mean_difference": -0.13, "mean_absolute_difference_as_percent_of_the_mean_size": 6.5, "mean_absolute_difference_in_changes_between_members_as_percent_of_their_mean_size": 26.5}, "RPBE against r²SCAN+rVV10": {"on_each_member's_sign": {"agree": 2, "disagree": 0}, "on_each_pair's_order": {"agree": 1, "disagree": 0}, "mean_difference": -0.015, "mean_absolute_difference_as_percent_of_the_mean_size": 14.2, "mean_absolute_difference_in_changes_between_members_as_percent_of_their_mean_size": 83.8}}}, {"quantity": "the largest rise on the whole way from the reactants to the products, any desorption included, in eV", "methods_and_checks": ["Plane-wave PAW DFT on slabs in VASP 6.6.1, with no zero-point terms. A learned potential proposed the structures, r²SCAN+rVV10 converged them, and any other method is a single point on those. Where 17 saddles from the same search were set against experiments, mostly for small molecules on silicon and metals, r²SCAN+rVV10's energy from the gas was off by 0.38 eV on average (70% of their mean size), and too low in 16. Against seven measured activation energies of eliminations from silanes, halodisilanes and germanes in the gas, r²SCAN+rVV10 with zero-point terms was off by 0.18 eV on average (8%), and missed our mark on the changes between like reactions (0.28 eV off, or about 100% of their mean size). On those molecules ωB97M-V (7%) and CCSD(T) (5%) met our marks. The highest step of one atom's removal didn't predict the measured activation energies of eight whole etches of Si and SiO₂, and missed our mark. Three of those, all by halogens or their atoms, had a stage for which no path to a stable product was found, and the other five were off by 0.8 eV on average (about 80%). These checks, and any counts of repeated searches, are from calculations in our DFT code, another code. The quickest 26 of 28 steps that were searched afresh in both codes had the same sort of outcome, though in one a search found only a part of the path. Their r²SCAN+rVV10 barriers and other energies differed by a mean 0.018 eV (under 2%), and by at most 0.05 eV but for two reaction energies (0.13 and 0.28 eV), whose searches probably found different products. The other 2 weren't compared. RPBE has no dispersion term, so can put a state that dispersion binds, as it does a large adsorbed molecule, far too high. The methods' agreement is therefore also counted without it."], "members": [{"member": "HCl", "note": "Its own record lists a doubt. In its adsorbed complex a proton is shared or has passed to a base. The search also met a form of this surface that is 0.3 eV lower in r²SCAN+rVV10, in which the dative NH₂ has passed a proton to a neighbouring NH₂. So the site as described, from which the energies count, is only metastable. A proton is held on the way by the surface's own N, so the surface helps this path as a base or a relay would. The proton first goes to an N of the network, and the highest saddle is its shift from there to the O, after the bond has parted. The Si–H contact in that saddle isn't a bond. ", "r²SCAN+rVV10": 2.34, "HSE06-D3(BJ)": 2.33, "rev-vdW-DF2": 2.12, "RPBE": 2.04}, {"member": "HF", "note": "Only a later part of the step has a saddle. The search also met a form of this surface that is 0.3 eV lower in r²SCAN+rVV10, in which the dative NH₂ has passed a proton to a neighbouring NH₂. So the site as described, from which the energies count, is only metastable."}, {"member": "H₂O", "note": "Its own record lists a doubt. The search also met a form of this surface that is 0.3 eV lower in r²SCAN+rVV10, in which the dative NH₂ has passed a proton to a neighbouring NH₂. So the site as described, from which the energies count, is only metastable.", "r²SCAN+rVV10": 1.66, "HSE06-D3(BJ)": 1.76, "rev-vdW-DF2": 1.62, "RPBE": 1.93}], "agreement": {"margin": 0.03, "all methods but RPBE": {"on_each_member's_sign": {"agree": 2, "disagree": 0}, "on_each_pair's_order": {"agree": 1, "disagree": 0}}, "all methods": {"on_each_member's_sign": {"agree": 2, "disagree": 0}, "on_each_pair's_order": {"agree": 1, "disagree": 0}}, "HSE06-D3(BJ) against r²SCAN+rVV10": {"on_each_member's_sign": {"agree": 2, "disagree": 0}, "on_each_pair's_order": {"agree": 1, "disagree": 0}, "mean_difference": 0.045, "mean_absolute_difference_as_percent_of_the_mean_size": 2.7, "mean_absolute_difference_in_changes_between_members_as_percent_of_their_mean_size": 16.2}, "rev-vdW-DF2 against r²SCAN+rVV10": {"on_each_member's_sign": {"agree": 2, "disagree": 0}, "on_each_pair's_order": {"agree": 1, "disagree": 0}, "mean_difference": -0.13, "mean_absolute_difference_as_percent_of_the_mean_size": 6.5, "mean_absolute_difference_in_changes_between_members_as_percent_of_their_mean_size": 26.5}, "RPBE against r²SCAN+rVV10": {"on_each_member's_sign": {"agree": 2, "disagree": 0}, "on_each_pair's_order": {"agree": 1, "disagree": 0}, "mean_difference": -0.015, "mean_absolute_difference_as_percent_of_the_mean_size": 14.2, "mean_absolute_difference_in_changes_between_members_as_percent_of_their_mean_size": 83.8}}}, {"quantity": "the saddle's energy from the gas, in eV", "methods_and_checks": ["Plane-wave PAW DFT on slabs in VASP 6.6.1, with no zero-point terms. A learned potential proposed the structures, r²SCAN+rVV10 converged them, and any other method is a single point on those. Where 17 saddles from the same search were set against experiments, mostly for small molecules on silicon and metals, r²SCAN+rVV10's energy from the gas was off by 0.38 eV on average (70% of their mean size), and too low in 16. Against seven measured activation energies of eliminations from silanes, halodisilanes and germanes in the gas, r²SCAN+rVV10 with zero-point terms was off by 0.18 eV on average (8%), and missed our mark on the changes between like reactions (0.28 eV off, or about 100% of their mean size). On those molecules ωB97M-V (7%) and CCSD(T) (5%) met our marks. The highest step of one atom's removal didn't predict the measured activation energies of eight whole etches of Si and SiO₂, and missed our mark. Three of those, all by halogens or their atoms, had a stage for which no path to a stable product was found, and the other five were off by 0.8 eV on average (about 80%). These checks, and any counts of repeated searches, are from calculations in our DFT code, another code. The quickest 26 of 28 steps that were searched afresh in both codes had the same sort of outcome, though in one a search found only a part of the path. Their r²SCAN+rVV10 barriers and other energies differed by a mean 0.018 eV (under 2%), and by at most 0.05 eV but for two reaction energies (0.13 and 0.28 eV), whose searches probably found different products. The other 2 weren't compared. RPBE has no dispersion term, so can put a state that dispersion binds, as it does a large adsorbed molecule, far too high. The methods' agreement is therefore also counted without it."], "members": [{"member": "HCl", "note": "Its own record lists a doubt. In its adsorbed complex a proton is shared or has passed to a base. The search also met a form of this surface that is 0.3 eV lower in r²SCAN+rVV10, in which the dative NH₂ has passed a proton to a neighbouring NH₂. So the site as described, from which the energies count, is only metastable. A proton is held on the way by the surface's own N, so the surface helps this path as a base or a relay would. The proton first goes to an N of the network, and the highest saddle is its shift from there to the O, after the bond has parted. The Si–H contact in that saddle isn't a bond. ", "r²SCAN+rVV10": 1.37, "HSE06-D3(BJ)": 1.37, "rev-vdW-DF2": 1.23, "RPBE": 1.58}, {"member": "HF", "note": "Only a later part of the step has a saddle. The search also met a form of this surface that is 0.3 eV lower in r²SCAN+rVV10, in which the dative NH₂ has passed a proton to a neighbouring NH₂. So the site as described, from which the energies count, is only metastable."}, {"member": "H₂O", "note": "Its own record lists a doubt. The search also met a form of this surface that is 0.3 eV lower in r²SCAN+rVV10, in which the dative NH₂ has passed a proton to a neighbouring NH₂. So the site as described, from which the energies count, is only metastable.", "r²SCAN+rVV10": 0.78, "HSE06-D3(BJ)": 0.91, "rev-vdW-DF2": 0.8, "RPBE": 1.37}], "agreement": {"margin": 0.03, "all methods but RPBE": {"on_each_member's_sign": {"agree": 2, "disagree": 0}, "on_each_pair's_order": {"agree": 1, "disagree": 0}}, "all methods": {"on_each_member's_sign": {"agree": 2, "disagree": 0}, "on_each_pair's_order": {"agree": 1, "disagree": 0}}, "HSE06-D3(BJ) against r²SCAN+rVV10": {"on_each_member's_sign": {"agree": 2, "disagree": 0}, "on_each_pair's_order": {"agree": 1, "disagree": 0}, "mean_difference": 0.065, "mean_absolute_difference_as_percent_of_the_mean_size": 6.0, "mean_absolute_difference_in_changes_between_members_as_percent_of_their_mean_size": 22.0}, "rev-vdW-DF2 against r²SCAN+rVV10": {"on_each_member's_sign": {"agree": 2, "disagree": 0}, "on_each_pair's_order": {"agree": 1, "disagree": 0}, "mean_difference": -0.06, "mean_absolute_difference_as_percent_of_the_mean_size": 7.4, "mean_absolute_difference_in_changes_between_members_as_percent_of_their_mean_size": 27.1}, "RPBE against r²SCAN+rVV10": {"on_each_member's_sign": {"agree": 2, "disagree": 0}, "on_each_pair's_order": {"agree": 1, "disagree": 0}, "mean_difference": 0.4, "mean_absolute_difference_as_percent_of_the_mean_size": 37.2, "mean_absolute_difference_in_changes_between_members_as_percent_of_their_mean_size": 64.4}}}, {"quantity": "the reaction energy, in eV", "methods_and_checks": ["Plane-wave PAW DFT on slabs in VASP 6.6.1, with no zero-point terms. A learned potential proposed the structures, r²SCAN+rVV10 converged them, and any other method is a single point on those. Where 17 saddles from the same search were set against experiments, mostly for small molecules on silicon and metals, r²SCAN+rVV10's energy from the gas was off by 0.38 eV on average (70% of their mean size), and too low in 16. Against seven measured activation energies of eliminations from silanes, halodisilanes and germanes in the gas, r²SCAN+rVV10 with zero-point terms was off by 0.18 eV on average (8%), and missed our mark on the changes between like reactions (0.28 eV off, or about 100% of their mean size). On those molecules ωB97M-V (7%) and CCSD(T) (5%) met our marks. The highest step of one atom's removal didn't predict the measured activation energies of eight whole etches of Si and SiO₂, and missed our mark. Three of those, all by halogens or their atoms, had a stage for which no path to a stable product was found, and the other five were off by 0.8 eV on average (about 80%). These checks, and any counts of repeated searches, are from calculations in our DFT code, another code. The quickest 26 of 28 steps that were searched afresh in both codes had the same sort of outcome, though in one a search found only a part of the path. Their r²SCAN+rVV10 barriers and other energies differed by a mean 0.018 eV (under 2%), and by at most 0.05 eV but for two reaction energies (0.13 and 0.28 eV), whose searches probably found different products. The other 2 weren't compared. RPBE has no dispersion term, so can put a state that dispersion binds, as it does a large adsorbed molecule, far too high. The methods' agreement is therefore also counted without it."], "members": [{"member": "HCl", "note": "Its own record lists a doubt. In its adsorbed complex a proton is shared or has passed to a base. The search also met a form of this surface that is 0.3 eV lower in r²SCAN+rVV10, in which the dative NH₂ has passed a proton to a neighbouring NH₂. So the site as described, from which the energies count, is only metastable.", "r²SCAN+rVV10": -0.1, "HSE06-D3(BJ)": -0.1, "rev-vdW-DF2": -0.18, "RPBE": -1.08}, {"member": "HF", "note": "Its own record lists a doubt. The search also met a form of this surface that is 0.3 eV lower in r²SCAN+rVV10, in which the dative NH₂ has passed a proton to a neighbouring NH₂. So the site as described, from which the energies count, is only metastable. It's to the lowest product found. The path's own is -0.58 eV in r²SCAN+rVV10.", "r²SCAN+rVV10": -0.69, "HSE06-D3(BJ)": -0.63, "rev-vdW-DF2": -0.73, "RPBE": -1.64}, {"member": "H₂O", "note": "Its own record lists a doubt. The search also met a form of this surface that is 0.3 eV lower in r²SCAN+rVV10, in which the dative NH₂ has passed a proton to a neighbouring NH₂. So the site as described, from which the energies count, is only metastable. It's to the lowest product found. The path's own is -0.20 eV in r²SCAN+rVV10.", "r²SCAN+rVV10": -0.31, "HSE06-D3(BJ)": -0.29, "rev-vdW-DF2": -0.36, "RPBE": -1.21}], "agreement": {"margin": 0.03, "all methods but RPBE": {"on_each_member's_sign": {"agree": 3, "disagree": 0}, "on_each_pair's_order": {"agree": 3, "disagree": 0}}, "all methods": {"on_each_member's_sign": {"agree": 3, "disagree": 0}, "on_each_pair's_order": {"agree": 3, "disagree": 0}}, "HSE06-D3(BJ) against r²SCAN+rVV10": {"on_each_member's_sign": {"agree": 3, "disagree": 0}, "on_each_pair's_order": {"agree": 3, "disagree": 0}, "mean_difference": 0.0267, "mean_absolute_difference_as_percent_of_the_mean_size": 7.3, "mean_absolute_difference_in_changes_between_members_as_percent_of_their_mean_size": 10.2}, "rev-vdW-DF2 against r²SCAN+rVV10": {"on_each_member's_sign": {"agree": 3, "disagree": 0}, "on_each_pair's_order": {"agree": 3, "disagree": 0}, "mean_difference": -0.0567, "mean_absolute_difference_as_percent_of_the_mean_size": 15.5, "mean_absolute_difference_in_changes_between_members_as_percent_of_their_mean_size": 6.8}, "RPBE against r²SCAN+rVV10": {"on_each_member's_sign": {"agree": 3, "disagree": 0}, "on_each_pair's_order": {"agree": 3, "disagree": 0}, "mean_difference": -0.943, "mean_absolute_difference_as_percent_of_the_mean_size": 257.3, "mean_absolute_difference_in_changes_between_members_as_percent_of_their_mean_size": 13.6}}}]}